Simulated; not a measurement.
{"series": "Nb on C's site in diamond, at each charge, as a scatterer of heat", "what_changes": "the charge", "about": "These values are gathered from the members' own records, and the series may have further members that aren't given here. A pair of members is compared in the methods that have both. The methods disagree on it if two put it in opposite orders, each by more than any stated margin, and it's otherwise too close to tell if one is within that margin. Signs are counted likewise. A percentage is null where the mean size is within the margin. Agreement between methods doesn't show that they're right.", "quantities": [{"quantity": "the thermal resistivity that 1e20 defects per cm³ add at 300 K, in m K/kW", "methods_and_checks": ["Each value is from VASP's force constants in that method, our T-matrix for one defect, and phono3py's Boltzmann equation, with our own sum over the three lowest branches. HSE06 and PBEsol take part of their force constants from r²SCAN, so the three aren't independent. Scattering by free carriers is left out, and for dopants that give them the measured added resistivity is typically four times r²SCAN's. For other impurities r²SCAN's is typically off by a factor of 1.6, either way. Both missed our pass mark of 1.5. Defects nearly always lower the conductivity, so the tally of signs says little here."], "members": [{"member": "a charge of +1", "note": "In r²SCAN the guest has moved 0.5 Å off the site of the C that it replaces, so it isn't a plain substitution.", "r²SCAN": 2.04, "HSE06": 1.83, "PBEsol": 1.99}, {"member": "a charge of −1", "r²SCAN": 1.77, "HSE06": 1.64, "PBEsol": 1.76}], "agreement": {"all methods": {"on_each_member's_sign": {"agree": 2, "disagree": 0}, "on_each_pair's_order": {"agree": 1, "disagree": 0}}, "HSE06 against r²SCAN": {"on_each_member's_sign": {"agree": 2, "disagree": 0}, "on_each_pair's_order": {"agree": 1, "disagree": 0}, "mean_difference": -0.17, "mean_absolute_difference_as_percent_of_the_mean_size": 8.9, "mean_absolute_difference_in_changes_between_members_as_percent_of_their_mean_size": 29.6}, "PBEsol against r²SCAN": {"on_each_member's_sign": {"agree": 2, "disagree": 0}, "on_each_pair's_order": {"agree": 1, "disagree": 0}, "mean_difference": -0.03, "mean_absolute_difference_as_percent_of_the_mean_size": 1.6, "mean_absolute_difference_in_changes_between_members_as_percent_of_their_mean_size": 14.8}}}, {"quantity": "the fall in the conductivity, as a mean over directions, at 300 K with 1e20 defects per cm³, in per cent", "methods_and_checks": ["Each value is from VASP's force constants in that method, our T-matrix for one defect, and phono3py's Boltzmann equation, with our own sum over the three lowest branches. HSE06 and PBEsol take part of their force constants from r²SCAN, so the three aren't independent. Scattering by free carriers is left out, and for dopants that give them the measured added resistivity is typically four times r²SCAN's. For other impurities r²SCAN's is typically off by a factor of 1.6, either way. Both missed our pass mark of 1.5. Defects nearly always lower the conductivity, so the tally of signs says little here."], "members": [{"member": "a charge of +1", "note": "In r²SCAN the guest has moved 0.5 Å off the site of the C that it replaces, so it isn't a plain substitution.", "r²SCAN": 82.1, "HSE06": 82.2, "PBEsol": 81.6}, {"member": "a charge of −1", "r²SCAN": 80.0, "HSE06": 80.5, "PBEsol": 79.6}], "agreement": {"margin": 1.0, "all methods": {"on_each_member's_sign": {"agree": 2, "disagree": 0}, "on_each_pair's_order": {"agree": 1, "disagree": 0}}, "HSE06 against r²SCAN": {"on_each_member's_sign": {"agree": 2, "disagree": 0}, "on_each_pair's_order": {"agree": 1, "disagree": 0}, "mean_difference": 0.3, "mean_absolute_difference_as_percent_of_the_mean_size": 0.4, "mean_absolute_difference_in_changes_between_members_as_percent_of_their_mean_size": 19.0}, "PBEsol against r²SCAN": {"on_each_member's_sign": {"agree": 2, "disagree": 0}, "on_each_pair's_order": {"agree": 1, "disagree": 0}, "mean_difference": -0.45, "mean_absolute_difference_as_percent_of_the_mean_size": 0.6, "mean_absolute_difference_in_changes_between_members_as_percent_of_their_mean_size": 4.8}}}, {"quantity": "the guest's mean stiffness against being moved alone, as a change in per cent from that of the atom that it replaces", "methods_and_checks": ["Each value is from VASP's force constants in that method, our T-matrix for one defect, and phono3py's Boltzmann equation, with our own sum over the three lowest branches. HSE06 and PBEsol take part of their force constants from r²SCAN, so the three aren't independent. Scattering by free carriers is left out, and for dopants that give them the measured added resistivity is typically four times r²SCAN's. For other impurities r²SCAN's is typically off by a factor of 1.6, either way. Both missed our pass mark of 1.5."], "members": [{"member": "a charge of +1", "note": "In r²SCAN the guest has moved 0.5 Å off the site of the C that it replaces, so it isn't a plain substitution.", "r²SCAN": 23.0, "HSE06": 20.0, "PBEsol": 23.0}, {"member": "a charge of −1", "r²SCAN": -13.0, "HSE06": -19.0, "PBEsol": -16.0}], "agreement": {"margin": 2.0, "all methods": {"on_each_member's_sign": {"agree": 2, "disagree": 0}, "on_each_pair's_order": {"agree": 1, "disagree": 0}}, "HSE06 against r²SCAN": {"on_each_member's_sign": {"agree": 2, "disagree": 0}, "on_each_pair's_order": {"agree": 1, "disagree": 0}, "mean_difference": -4.5, "mean_absolute_difference_as_percent_of_the_mean_size": 25.0, "mean_absolute_difference_in_changes_between_members_as_percent_of_their_mean_size": 8.3}, "PBEsol against r²SCAN": {"on_each_member's_sign": {"agree": 2, "disagree": 0}, "on_each_pair's_order": {"agree": 1, "disagree": 0}, "mean_difference": -1.5, "mean_absolute_difference_as_percent_of_the_mean_size": 8.3, "mean_absolute_difference_in_changes_between_members_as_percent_of_their_mean_size": 8.3}}}]}